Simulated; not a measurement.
{"formula": "LiV2B6", "space_group": "P6/mmm", "property": "relaxed structure and formation energy", "method": {"name": "r²SCAN", "program": "dft", "known_error": "On alloys and other crystals with few anions or none in our tests, it missed measured formation enthalpies by 0.05 eV per atom and volumes by 1.5% on average. Its competing phases and elements may have used any of our builds. Put on one zero, their energies agreed within 0.13 meV per atom in nine of ten, but about one magnetic run in fifty ended in another state."}, "notes": ["A learned potential took the relaxation's first steps, and DFT finished it. No distortion of lower symmetry was looked for, except any that an order of spins or orbitals brings, so the crystal may be unstable against one.", "The hull is built from a list of measured and predicted phases of these elements, in the same method. Most of those were relaxed by a learned potential and then loosely by DFT, which in a few left the potential's cell as it was.", "In our tests the cohesive energies of 22 transition metals missed by 0.4 eV per atom on average, and a compound carries its elements' errors in proportion.", "The states at the Fermi level are averaged over about 0.1 eV.", "The formation energy is relative to bcc Li, bcc V and α-rhombohedral B."], "values": {"formation_energy_eV_per_atom": -0.588, "energy_above_hull_meV_per_atom": 33, "cohesive_energy_eV_per_atom": 5.93, "band_gap_eV": 0.0, "states_at_fermi_level_per_eV_per_atom": 0.28, "unenhanced_sommerfeld_coefficient_mJ_per_K2_per_mol_of_atoms": 0.67, "density_g_per_cm3": 4.12, "volume_Å3_per_atom": 7.79, "magnetic_order": "none", "dimensions_of_bonding": 3, "is_polar": false, "nearest_neighbours_Å": {"B–B": 1.72, "Li–B": 2.3, "V–B": 2.3}, "neighbours": {"Li": "12 B at 2.30 Å", "V": "12 B at 2.30 Å, 3 Li at 2.98 Å and 5 V (3 at 2.98 and 2 at 3.04 Å)", "B": "3 B at 1.72 Å, 2 Li at 2.30 Å and 4 V at 2.30 Å"}, "shortest_distances_of_other_pairs_Å": {"Li–Li": 3.04}, "lowest_mixture_of_other_formulas": [{"formula": "VB2", "space_group": "P6/mmm", "share_of_atoms": 0.667, "formation_energy_eV_per_atom": -0.774, "structure_is_from": "the Materials Project"}, {"formula": "LiB3", "space_group": "P4/mbm", "share_of_atoms": 0.235, "formation_energy_eV_per_atom": -0.275, "structure_is_from": "the Materials Project"}, {"formula": "Li8B7", "space_group": "P-6m2", "share_of_atoms": 0.098, "formation_energy_eV_per_atom": -0.233, "structure_is_from": "our own calculations"}], "energy_above_that_mixture_meV_per_atom": 16}, "structure": {"cell": {"a": 5.155, "c": 3.045}, "sites": [["Li", "1a", 0, 0, 0], ["V", "2c", "1/3", "2/3", 0], ["B", "6k", 0.3333, 0, 0.5]], "relaxed_in": "r²SCAN", "before_relaxation": {"source": "a calculated one from the Alexandria database", "space_group": "P6/mmm", "cell": {"a": 5.17, "c": 3.058}, "sites": [["Li", "1a", 0, 0, 0], ["V", "2c", "1/3", "2/3", 0], ["B", "6k", 0.3333, 0, 0.5]]}}, "notes_on_the_results": {"notes": ["The crystal lies 33 meV per atom above another structure of this formula, one from our own calculations in space group R-3m. That structure has a formation energy of −0.621 eV per atom and 7.8 Å³ per atom, and is listed with 9 atoms in its primitive cell. On its own mesh of k-points, that structure's gap is zero in r²SCAN.", "The relaxed crystal is itself among the listed phases, one from Alexandria.", "No lower state came from starting with parallel or opposed spins."]}, "run_times": {"relaxation_and_ground_state": ["The learned potential PET-OMat, first guess at the structure, which DFT may not use (9 atoms): 10 s on 4 vCPUs (AMD EPYC).", "r²SCAN single point, 10 runs: from 4 s (9 atoms, 576 k-points, light settings) to 8 s (9 atoms, 588 k-points, spin-polarised, light settings) on 4 vCPUs (Intel Xeon), summing to 61 s.", "r²SCAN single point, 2 runs (18 atoms, 288 k-points, spin-polarised, light settings): 7 to 8 s each on 16 vCPUs (Intel Xeon).", "r²SCAN relaxation (9 atoms, 588 k-points, 9 steps): 9 s on 4 vCPUs (Intel Xeon).", "r²SCAN relaxation (9 atoms, 1,600 k-points, 5 steps): 6 s on 16 vCPUs (Intel Xeon).", "r²SCAN single point with band energies (9 atoms, 832 k-points, bands at 272 k-points): 10 s on 4 vCPUs (Intel Xeon).", "Together these used 12 vCPU-minutes."]}}